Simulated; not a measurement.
{"formula": "Sc2O2S", "space_group": "Fddd", "property": "band gap under pressure", "method": {"name": "r²SCAN, from cells of slightly less and more volume with the shape and atoms relaxed, at 0 K", "program": "dft", "known_error": "In our tests of r²SCAN on nine mostly stiff crystals without moments, the gap's dE/d ln V was on average 1.0 eV from the measured one and its dE/dP 7 meV per GPa, though a soft crystal's error per GPa can be many times that."}, "notes": ["The remaining notes are on the crystal's structure and ground state.", "The gap in r²SCAN is typically 20 to 30% too narrow, by our tests."], "caution": "Some of these results are doubtful; see the notes after them.", "values": {"gap_slope_with_pressure_meV_per_GPa": 10.0, "gap_slope_with_log_volume_eV": -1.48, "least_direct_gap_slope_with_log_volume_eV": -1.48, "hydrostatic_bulk_modulus_GPa": 148}, "structure": {"origin_choice": 2, "cell": {"a": 6.883, "b": 8.759, "c": 9.205}, "sites": [["Sc", "16f", 0.125, 0.4288, 0.125], ["O", "16g", 0.125, 0.125, 0.489], ["S", "8a", 0.125, 0.125, 0.125]], "relaxed_in": "r²SCAN", "starting_structure": "a calculated one from the Alexandria database"}, "ground_state": {"method": "r²SCAN", "program": "dft", "energy_above_hull_meV_per_atom": 79, "band_gap_eV": 2.84, "magnetic_order": "none"}, "notes_on_the_results": {"notes": ["With 2% less and more volume (steps of 0.02 in ln V), and the shape and atoms relaxed, the pressure changes by +3.09 and −2.84 GPa, which is a bulk modulus of 148 GPa. Each 1% of volume changes a by 0.32%, b by 0.26% and c by 0.42%.", "The r²SCAN gap changes by +28 meV when squeezed and by −31 meV when stretched, so dE/d ln V is −1.48 eV and dE/dP is 10.0 meV per GPa.", "The gap stays direct, so the least direct gap has nearly the same slope.", "Its elastic constants didn't settle whether the structure is mechanically stable, and these results are for it with its symmetry kept.", "The remaining notes are on the crystal's structure and ground state.", "The crystal lies 79 meV per atom above another structure of this formula, a measured one (COD 1537470) in space group P6_3/mmc."]}, "run_times": {"this_property": ["r²SCAN relaxation in a fixed cell, 6 runs (10 atoms, 288 k-points): from 5 s (1 step) to 16 s (3 steps) on 16 vCPUs (Intel Xeon), summing to 55 s.", "r²SCAN single point with band energies, 3 runs (10 atoms, 4×4×4 k-mesh): from 8 s (bands at 51 k-points) to 9 s (bands at 50 k-points) on 4 vCPUs (Intel Xeon), summing to 25 s.", "Together these used 16 vCPU-minutes."]}}